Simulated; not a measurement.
{"formula": "BaCuTe2O7", "space_group": "Ama2", "property": "shifts of the vibrations at Γ with pressure", "method": {"name": "harmonic modes at Γ, from force constants by displacements in r²SCAN, in cells with 2% less and more volume, with the shape and atoms relaxed, in the same magnetic order", "program": "The DFT code, with our own scripts for the modes and their slopes", "known_error": "We haven't tested a magnet's slopes against measurement, but in 14 insulators without moments, half of 62 measured slopes, all under 10 cm⁻¹ per GPa, were met within 0.4."}, "notes": ["A Grüneisen parameter is −d ln ν/d ln V, and a slope is that times the frequency over the bulk modulus, both at zero pressure and 0 K.", "In our tests, two codes' Grüneisen parameters differed by up to 0.15 for lines above 170 cm⁻¹, and mostly by up to 0.4 for those from 90 to 150, and none under 90 was compared. For a line near 90 cm⁻¹ that pressure softens fast, they were −5.9 and −4.4.", "Polar modes are taken at their transverse frequencies.", "The magnetic order lowers the symmetry, and so splits some lines. Their means are given.", "The values leave out spin–orbit coupling.", "The remaining notes are on the crystal's structure and ground state.", "r²SCAN can choose the wrong magnetic order, or give one to a crystal that really has none."], "caution": "The crystal's structure or ground state is in some doubt; see the notes after the results.", "structure": {"cell": {"a": 5.492, "b": 15.6, "c": 7.226}, "sites": [["Ba", "4b", 0.25, 0.2094, 0], ["Cu", "4b", 0.25, 0.1317, 0.4908], ["Te", "4b", 0.25, 0.4224, 0.7407], ["Te", "4b", 0.25, 0.4289, 0.2448], ["O", "4a", 0, 0, 0.1331], ["O", "4b", 0.25, 0.3665, 0.4991], ["O", "4b", 0.25, 0.4811, 0.9738], ["O", "8c", 0.0023, 0.3435, 0.8109], ["O", "8c", 0.0073, 0.1449, 0.6879]], "relaxed_in": "r²SCAN", "starting_structure": "a measured one from the Crystallography Open Database"}, "values": {"highest_mode_slope_cm-1_per_GPa": 4.8, "highest_mode_gruneisen_parameter": 0.49, "least_gruneisen_parameter_of_modes_from_50_cm-1": 0.2, "modes": [{"frequency_cm-1": 58, "symmetry": "B2", "allowed_in": "Raman and infrared", "gruneisen_parameter": 1.0, "slope_cm-1_per_GPa": 0.8, "kinetic_energy_and_motion": "Te 63%"}, {"frequency_cm-1": 65, "symmetry": "B1", "allowed_in": "Raman and infrared", "gruneisen_parameter": 0.2, "slope_cm-1_per_GPa": 0.2, "kinetic_energy_and_motion": "O 71%, Ba 20%"}, {"frequency_cm-1": 87, "symmetry": "A1", "allowed_in": "Raman and infrared", "gruneisen_parameter": 2.0, "slope_cm-1_per_GPa": 2.1, "kinetic_energy_and_motion": "Ba 87%"}, {"frequency_cm-1": 87, "symmetry": "A2", "allowed_in": "Raman", "gruneisen_parameter": 2.5, "slope_cm-1_per_GPa": 2.7, "kinetic_energy_and_motion": "Ba 73%, Te 19%"}, {"frequency_cm-1": 101, "symmetry": "A1", "allowed_in": "Raman and infrared", "gruneisen_parameter": 2.5, "slope_cm-1_per_GPa": 3.2, "kinetic_energy_and_motion": "Ba 61%, Te 29%"}, {"frequency_cm-1": 102, "symmetry": "B2", "allowed_in": "Raman and infrared", "gruneisen_parameter": 1.0, "slope_cm-1_per_GPa": 1.3, "kinetic_energy_and_motion": "Ba 50%, Te 40%"}, {"frequency_cm-1": 103, "symmetry": "A2", "allowed_in": "Raman", "gruneisen_parameter": 2.0, "slope_cm-1_per_GPa": 2.6, "kinetic_energy_and_motion": "Te 35%, Ba 26%, Cu 22%"}, {"frequency_cm-1": 105, "symmetry": "B1", "allowed_in": "Raman and infrared", "gruneisen_parameter": 2.8, "slope_cm-1_per_GPa": 3.7, "kinetic_energy_and_motion": "Ba 52%, O 23%, Te 16%"}, {"frequency_cm-1": 116, "symmetry": "A1", "allowed_in": "Raman and infrared", "gruneisen_parameter": 2.4, "slope_cm-1_per_GPa": 3.5, "kinetic_energy_and_motion": "Te 46%, Cu 26%"}, {"frequency_cm-1": 117, "symmetry": "B2", "allowed_in": "Raman and infrared", "gruneisen_parameter": 2.4, "slope_cm-1_per_GPa": 3.6, "kinetic_energy_and_motion": "Ba 75%"}, {"frequency_cm-1": 118, "symmetry": "B1", "allowed_in": "Raman and infrared", "gruneisen_parameter": 2.3, "slope_cm-1_per_GPa": 3.4, "kinetic_energy_and_motion": "O 87%"}, {"frequency_cm-1": 121, "symmetry": "A2", "allowed_in": "Raman", "gruneisen_parameter": 0.9, "slope_cm-1_per_GPa": 1.4, "kinetic_energy_and_motion": "O 79%, Te 18%"}, {"frequency_cm-1": 125, "symmetry": "B2", "allowed_in": "Raman and infrared", "gruneisen_parameter": 1.4, "slope_cm-1_per_GPa": 2.2, "kinetic_energy_and_motion": "Te 55%, Ba 25%"}, {"frequency_cm-1": 129, "symmetry": "B1", "allowed_in": "Raman and infrared", "gruneisen_parameter": 1.0, "slope_cm-1_per_GPa": 1.6, "kinetic_energy_and_motion": "Te 67%, O 26%"}, {"frequency_cm-1": 132, "symmetry": "A1", "allowed_in": "Raman and infrared", "gruneisen_parameter": 1.2, "slope_cm-1_per_GPa": 2.1, "kinetic_energy_and_motion": "Te 42%, Cu 39%"}, {"frequency_cm-1": 153, "symmetry": "B2", "allowed_in": "Raman and infrared", "gruneisen_parameter": 0.9, "slope_cm-1_per_GPa": 1.7, "kinetic_energy_and_motion": "Cu 82%"}, {"frequency_cm-1": 166, "symmetry": "A2", "allowed_in": "Raman", "gruneisen_parameter": 1.5, "slope_cm-1_per_GPa": 3.2, "kinetic_energy_and_motion": "O 44%, Te 44%"}, {"frequency_cm-1": 180, "symmetry": "A1", "allowed_in": "Raman and infrared", "gruneisen_parameter": 0.55, "slope_cm-1_per_GPa": 1.2, "kinetic_energy_and_motion": "Te 52%, Cu 25%, O 21%"}, {"frequency_cm-1": 191, "symmetry": "B2", "allowed_in": "Raman and infrared", "gruneisen_parameter": 0.91, "slope_cm-1_per_GPa": 2.2, "kinetic_energy_and_motion": "Cu 49%, O 26%, Te 18%"}, {"frequency_cm-1": 198, "symmetry": "A1", "allowed_in": "Raman and infrared", "gruneisen_parameter": 0.55, "slope_cm-1_per_GPa": 1.4, "kinetic_energy_and_motion": "Cu 44%, Te 28%, O 26%"}, {"frequency_cm-1": 213, "symmetry": "B1", "allowed_in": "Raman and infrared", "gruneisen_parameter": 0.23, "slope_cm-1_per_GPa": 0.6, "kinetic_energy_and_motion": "O 93%"}, {"frequency_cm-1": 221, "symmetry": "A1", "allowed_in": "Raman and infrared", "gruneisen_parameter": 0.7, "slope_cm-1_per_GPa": 1.9, "kinetic_energy_and_motion": "Te 57%, O 29%"}, {"frequency_cm-1": 246, "symmetry": "A2", "allowed_in": "Raman", "gruneisen_parameter": 1.54, "slope_cm-1_per_GPa": 4.8, "kinetic_energy_and_motion": "O 87%"}, {"frequency_cm-1": 251, "symmetry": "B2", "allowed_in": "Raman and infrared", "gruneisen_parameter": 0.53, "slope_cm-1_per_GPa": 1.7, "kinetic_energy_and_motion": "Te 71%, O 22%"}, {"frequency_cm-1": 257, "symmetry": "B1", "allowed_in": "Raman and infrared", "gruneisen_parameter": 1.39, "slope_cm-1_per_GPa": 4.5, "kinetic_energy_and_motion": "O 82%, Cu 17%"}, {"frequency_cm-1": 264, "symmetry": "A2", "allowed_in": "Raman", "gruneisen_parameter": 0.73, "slope_cm-1_per_GPa": 2.4, "kinetic_energy_and_motion": "O 48%, Cu 28%, Te 23%"}, {"frequency_cm-1": 288, "symmetry": "B1", "allowed_in": "Raman and infrared", "gruneisen_parameter": 0.57, "slope_cm-1_per_GPa": 2.0, "kinetic_energy_and_motion": "O 60%, Te 31%"}, {"frequency_cm-1": 295, "symmetry": "B2", "allowed_in": "Raman and infrared", "gruneisen_parameter": 0.55, "slope_cm-1_per_GPa": 2.0, "kinetic_energy_and_motion": "O 80%, Te 18%"}, {"frequency_cm-1": 309, "symmetry": "B1", "allowed_in": "Raman and infrared", "gruneisen_parameter": 0.96, "slope_cm-1_per_GPa": 3.7, "kinetic_energy_and_motion": "O 69%, Cu 29%"}, {"frequency_cm-1": 320, "symmetry": "A2", "allowed_in": "Raman", "gruneisen_parameter": 1.07, "slope_cm-1_per_GPa": 4.3, "kinetic_energy_and_motion": "O 75%, Cu 18%"}, {"frequency_cm-1": 321, "symmetry": "A1", "allowed_in": "Raman and infrared", "gruneisen_parameter": 0.51, "slope_cm-1_per_GPa": 2.0, "kinetic_energy_and_motion": "O 84%"}, {"frequency_cm-1": 321, "symmetry": "B2", "allowed_in": "Raman and infrared", "gruneisen_parameter": 0.44, "slope_cm-1_per_GPa": 1.8, "kinetic_energy_and_motion": "O 89%"}, {"frequency_cm-1": 340, "symmetry": "A1", "allowed_in": "Raman and infrared", "gruneisen_parameter": 0.84, "slope_cm-1_per_GPa": 3.6, "kinetic_energy_and_motion": "O 94%"}, {"frequency_cm-1": 357, "symmetry": "A2", "allowed_in": "Raman", "gruneisen_parameter": 0.86, "slope_cm-1_per_GPa": 3.9, "kinetic_energy_and_motion": "O 98%"}, {"frequency_cm-1": 360, "symmetry": "B2", "allowed_in": "Raman and infrared", "gruneisen_parameter": 0.88, "slope_cm-1_per_GPa": 4.0, "kinetic_energy_and_motion": "O 97%"}, {"frequency_cm-1": 368, "symmetry": "B1", "allowed_in": "Raman and infrared", "gruneisen_parameter": 1.01, "slope_cm-1_per_GPa": 4.7, "kinetic_energy_and_motion": "O 99%"}, {"frequency_cm-1": 379, "symmetry": "A1", "allowed_in": "Raman and infrared", "gruneisen_parameter": 0.9, "slope_cm-1_per_GPa": 4.3, "kinetic_energy_and_motion": "O 89%"}, {"frequency_cm-1": 390, "symmetry": "B2", "allowed_in": "Raman and infrared", "gruneisen_parameter": 0.6, "slope_cm-1_per_GPa": 3.0, "kinetic_energy_and_motion": "O 79%"}, {"frequency_cm-1": 392, "symmetry": "A2", "allowed_in": "Raman", "gruneisen_parameter": 0.69, "slope_cm-1_per_GPa": 3.4, "kinetic_energy_and_motion": "O 78%, Te 20%"}, {"frequency_cm-1": 401, "symmetry": "A1", "allowed_in": "Raman and infrared", "gruneisen_parameter": 0.63, "slope_cm-1_per_GPa": 3.2, "kinetic_energy_and_motion": "O 71%, Te 16%"}, {"frequency_cm-1": 403, "symmetry": "A2", "allowed_in": "Raman", "gruneisen_parameter": 0.81, "slope_cm-1_per_GPa": 4.1, "kinetic_energy_and_motion": "O 91%"}, {"frequency_cm-1": 428, "symmetry": "B2", "allowed_in": "Raman and infrared", "gruneisen_parameter": 0.6, "slope_cm-1_per_GPa": 3.2, "kinetic_energy_and_motion": "O 94%"}, {"frequency_cm-1": 443, "symmetry": "B2", "allowed_in": "Raman and infrared", "gruneisen_parameter": 0.75, "slope_cm-1_per_GPa": 4.2, "kinetic_energy_and_motion": "O 79%"}, {"frequency_cm-1": 449, "symmetry": "B1", "allowed_in": "Raman and infrared", "gruneisen_parameter": 0.71, "slope_cm-1_per_GPa": 4.0, "kinetic_energy_and_motion": "O 90%"}, {"frequency_cm-1": 453, "symmetry": "A1", "allowed_in": "Raman and infrared", "gruneisen_parameter": 0.58, "slope_cm-1_per_GPa": 3.3, "kinetic_energy_and_motion": "O 84%"}, {"frequency_cm-1": 469, "symmetry": "A1", "allowed_in": "Raman and infrared", "gruneisen_parameter": 0.63, "slope_cm-1_per_GPa": 3.7, "kinetic_energy_and_motion": "O 87%"}, {"frequency_cm-1": 470, "symmetry": "A2", "allowed_in": "Raman", "gruneisen_parameter": 0.74, "slope_cm-1_per_GPa": 4.4, "kinetic_energy_and_motion": "O 94%"}, {"frequency_cm-1": 504, "symmetry": "B2", "allowed_in": "Raman and infrared", "gruneisen_parameter": 0.56, "slope_cm-1_per_GPa": 3.5, "kinetic_energy_and_motion": "O 92%"}, {"frequency_cm-1": 534, "symmetry": "A1", "allowed_in": "Raman and infrared", "gruneisen_parameter": 0.47, "slope_cm-1_per_GPa": 3.2, "kinetic_energy_and_motion": "O 86%"}, {"frequency_cm-1": 557, "symmetry": "B1", "allowed_in": "Raman and infrared", "gruneisen_parameter": 0.93, "slope_cm-1_per_GPa": 6.5, "kinetic_energy_and_motion": "O 100%; stretches Te–O"}, {"frequency_cm-1": 583, "symmetry": "B2", "allowed_in": "Raman and infrared", "gruneisen_parameter": 0.75, "slope_cm-1_per_GPa": 5.5, "kinetic_energy_and_motion": "O 90%; stretches Te–O"}, {"frequency_cm-1": 591, "symmetry": "A1", "allowed_in": "Raman and infrared", "gruneisen_parameter": 0.78, "slope_cm-1_per_GPa": 5.8, "kinetic_energy_and_motion": "O 93%; stretches Te–O"}, {"frequency_cm-1": 603, "symmetry": "B2", "allowed_in": "Raman and infrared", "gruneisen_parameter": 0.55, "slope_cm-1_per_GPa": 4.2, "kinetic_energy_and_motion": "O 98%; stretches Te–O"}, {"frequency_cm-1": 620, "symmetry": "A2", "allowed_in": "Raman", "gruneisen_parameter": 0.93, "slope_cm-1_per_GPa": 7.2, "kinetic_energy_and_motion": "O 92%; stretches Te–O"}, {"frequency_cm-1": 624, "symmetry": "A1", "allowed_in": "Raman and infrared", "gruneisen_parameter": 0.53, "slope_cm-1_per_GPa": 4.2, "kinetic_energy_and_motion": "O 96%; stretches Te–O"}, {"frequency_cm-1": 629, "symmetry": "B1", "allowed_in": "Raman and infrared", "gruneisen_parameter": 0.92, "slope_cm-1_per_GPa": 7.3, "kinetic_energy_and_motion": "O 92%; stretches Te–O"}, {"frequency_cm-1": 673, "symmetry": "B2", "allowed_in": "Raman and infrared", "gruneisen_parameter": 0.72, "slope_cm-1_per_GPa": 6.1, "kinetic_energy_and_motion": "O 94%; stretches Te–O"}, {"frequency_cm-1": 677, "symmetry": "B1", "allowed_in": "Raman and infrared", "gruneisen_parameter": 0.63, "slope_cm-1_per_GPa": 5.4, "kinetic_energy_and_motion": "O 89%; stretches Te–O"}, {"frequency_cm-1": 678, "symmetry": "A2", "allowed_in": "Raman", "gruneisen_parameter": 0.65, "slope_cm-1_per_GPa": 5.6, "kinetic_energy_and_motion": "O 89%; stretches Te–O"}, {"frequency_cm-1": 723, "symmetry": "B2", "allowed_in": "Raman and infrared", "gruneisen_parameter": 0.62, "slope_cm-1_per_GPa": 5.6, "kinetic_energy_and_motion": "O 99%; stretches Te–O"}, {"frequency_cm-1": 725, "symmetry": "A1", "allowed_in": "Raman and infrared", "gruneisen_parameter": 0.64, "slope_cm-1_per_GPa": 5.9, "kinetic_energy_and_motion": "O 95%; stretches Te–O"}, {"frequency_cm-1": 772, "symmetry": "B2", "allowed_in": "Raman and infrared", "gruneisen_parameter": 0.55, "slope_cm-1_per_GPa": 5.3, "kinetic_energy_and_motion": "O 94%; stretches Te–O"}, {"frequency_cm-1": 777, "symmetry": "A1", "allowed_in": "Raman and infrared", "gruneisen_parameter": 0.49, "slope_cm-1_per_GPa": 4.8, "kinetic_energy_and_motion": "O 93%; stretches Te–O"}], "bulk_modulus_GPa": 80, "percent_change_of_axes_for_1_percent_of_volume": {"a": 0.1, "b": 0.69, "c": 0.2}}, "ground_state": {"method": "r²SCAN", "program": "dft", "energy_above_hull_meV_per_atom": 0, "magnetic_order": "antiferromagnetic"}, "notes_on_the_results": {"notes": ["A separate calculation of its harmonic spectrum, by frozen waves, found no imaginary mode at its own wavevectors.", "The remaining notes are on the crystal's structure and ground state.", "Without a U, the gap in r²SCAN of a compound with moments on an open d shell can be several times too narrow."]}, "run_times": {"this_property": ["r²SCAN relaxation in a fixed cell, 7 runs (44 atoms, 72 k-points, spin-polarised): from 2.1 min (4 steps) to 3.0 min (7 steps) on 16 vCPUs (AMD EPYC), summing to 18 min.", "r²SCAN finite-difference Γ-point phonons with their ground state, 3 runs (44 atoms, 24 k-points, spin-polarised): 17 to 26 min each on 16 vCPUs (AMD EPYC), summing to 67 min.", "Together these used 23 vCPU-hours."]}}